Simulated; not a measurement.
{"formula": "BiIr2O6", "space_group": "P-31m", "property": "effective masses", "method": {"name": "r²SCAN without spin–orbit coupling or phonons, as the bare bands' conductivity masses, averaged over each edge's carriers at 300 K", "program": "The DFT code and BoltzTraP2 26.3.1", "known_error": "We have no test on magnets or on bands as narrow as its electrons', whose masses depend strongly on the functional, and whose real carriers often hop as small polarons."}, "notes": ["A carrier's mass is the harmonic mean over directions.", "The distance to the next band is the least at one k-point, among the states within 0.1 eV of the edge.", "The moments are held in their order, which a real crystal may have lost at 300 K. Another order, even of nearly the same energy, can halve or double a heavy mass.", "The remaining notes are on the crystal's structure and ground state.", "With spin–orbit coupling a gap in r²SCAN is usually too narrow, so it needn't be nearer the real one than the gap without.", "The magnetic orders were compared without spin–orbit coupling, which is strong on Ir, and can change which is lowest.", "r²SCAN can choose the wrong magnetic order, or give one to a crystal that really has none."], "caution": "Some of these results are doubtful; see the notes after them.", "values": {"electron_mass_mₑ": 7.5, "electron_masses_by_direction_mₑ": {"in the ab plane": 7.7, "along c": 7.1}, "electron_density_of_states_mass_mₑ": 17, "effective_density_of_conduction_states_at_300_K_per_cm3": 1.8e+21, "distance_to_the_next_conduction_band_of_its_spin_eV": 0.0, "hole_mass_mₑ": 0.6, "hole_masses_by_direction_mₑ": {"in the ab plane": 3.0, "along c": 0.23}, "hole_density_of_states_mass_mₑ": 3.3, "effective_density_of_valence_states_at_300_K_per_cm3": 1.5e+20, "distance_to_the_next_valence_band_of_its_spin_eV": 0.11}, "structure": {"cell": {"a": 5.269, "c": 4.805}, "sites": [["Bi", "1a", 0, 0, 0], ["Ir", "2d", "1/3", "2/3", 0.5], ["O", "6k", 0.3668, 0, 0.2805]], "relaxed_in": "r²SCAN", "starting_structure": "a calculated one from the Alexandria database"}, "ground_state": {"method": "r²SCAN", "program": "dft", "energy_above_hull_meV_per_atom": 66, "magnetic_order": "antiferromagnetic"}, "notes_on_the_results": {"notes": ["Spin–orbit coupling, which is left out, takes much of r²SCAN's gap, so the real masses may be far from these, and even several times lighter.", "The gap of these bands, 0.29 eV, is well under HSE06's, 0.76, but HSE06 can overstate the gaps of such compounds, so either may be the nearer.", "The real crystal may be a metal, without these band edges.", "The magnetic cell is twice as large as the crystal's primitive cell. That folds the bands, so the next band can be the same one, brought from another wavevector.", "The remaining notes are on the crystal's structure and ground state.", "Without a U, the gap in r²SCAN of a compound with moments on an open d shell can be several times too narrow."]}, "run_times": {"this_property": ["r²SCAN single point with band energies, 7 runs (18 atoms, 600 k-points, spin-polarised): from 12 s (bands at 40 k-points) to 83 s (bands at 1 k-point) on 16 vCPUs, summing to 5.0 min.", "BoltzTraP2, band interpolation and Boltzmann transport (18 atoms, 14 bands, 711 irreducible k-points): 56 s on 4 vCPUs (Intel Xeon).", "Together these used 84 vCPU-minutes."]}}